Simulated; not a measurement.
{"formula": "NaVO(AsO4)", "space_group": "P2_1/c", "property": "electric field gradients and quadrupole couplings", "method": {"name": "r²SCAN+U (U = 1 eV on V)", "program": "dft", "known_error": "In our tests on 74 crystals, none a known magnet or with a U, 83 quadrupole couplings lay typically 10% from the measured ones, but small ones can be far off, and in four salts with nearly degenerate d orbitals Fe's Mössbauer splittings were mostly 1.6 to 3 times too large."}, "notes": ["The gradients are for atoms at rest. Vzz is the tensor's principal value of largest size. A coupling is the size of eQVzz/h, for the isotope's tabulated quadrupole moment Q (Stone, IAEA, INDC(NDS)-0833, 2021). A site's number counts its element's sites in the structure's order.", "The gradients are those of the magnetic state, whose order, uneven filling of the orbitals or slight distortion can give a site a gradient or an asymmetry that the structure's symmetry forbids. Where it makes a site's atoms differ, the largest is given. An NQR line leaves out the hyperfine field of that order, which would split it.", "The remaining notes are on the crystal's structure and ground state.", "r²SCAN+U can choose the wrong magnetic order, or give one to a crystal that really has none.", "A U can give moments to a compound with one d electron that really has none, as it does the metal SrVO₃, and VO₂, whose ions really pair."], "caution": "The crystal's structure or ground state is in some doubt; see the notes after the results.", "structure": {"cell": {"a": 6.66, "b": 8.72, "c": 7.157, "beta": 114.79}, "sites": [["Na", "4e", 0.2406, 0.081, 0.2244], ["V", "4e", 0.2568, 0.7385, 0.9756], ["As", "4e", 0.2487, 0.0642, 0.7472], ["O", "4e", 0.0509, 0.176, 0.5746], ["O", "4e", 0.1501, 0.5449, 0.3864], ["O", "4e", 0.2475, 0.6863, 0.7506], ["O", "4e", 0.3692, 0.543, 0.1256], ["O", "4e", 0.4309, 0.1911, 0.9075]], "relaxed_in": "r²SCAN+U (U = 1 eV on V)", "starting_structure": "a calculated one from the Materials Project"}, "values": {"sites": {"Na": {"Vzz_1e21_V_per_m2": 1.34, "asymmetry": 0.23, "isotope": "23Na", "quadrupole_coupling_size_MHz": 3.37, "highest_NQR_line_MHz": 1.7}, "V": {"Vzz_1e21_V_per_m2": 2.7, "asymmetry": 0.12, "isotope": "51V", "quadrupole_coupling_size_MHz": 3.4, "highest_NQR_line_MHz": 0.727}, "As": {"Vzz_1e21_V_per_m2": -1.49, "asymmetry": 0.17, "Vzz_axis": "at 34° to its shortest bond (to O)", "isotope": "75As", "quadrupole_coupling_size_MHz": 11.2, "highest_NQR_line_MHz": 5.61}, "O1": {"Vzz_1e21_V_per_m2": 13.3, "asymmetry": 0.26, "isotope": "17O", "quadrupole_coupling_size_MHz": 8.25, "highest_NQR_line_MHz": 2.44}, "O2": {"Vzz_1e21_V_per_m2": 13.0, "asymmetry": 0.31, "isotope": "17O", "quadrupole_coupling_size_MHz": 8.03, "highest_NQR_line_MHz": 2.36}, "O3": {"Vzz_1e21_V_per_m2": 0.91, "asymmetry": 0.75, "isotope": "17O", "quadrupole_coupling_size_MHz": 0.566, "highest_NQR_line_MHz": 0.156}, "O4": {"Vzz_1e21_V_per_m2": 12.9, "asymmetry": 0.25, "isotope": "17O", "quadrupole_coupling_size_MHz": 8.0, "highest_NQR_line_MHz": 2.37}, "O5": {"Vzz_1e21_V_per_m2": 13.3, "asymmetry": 0.21, "isotope": "17O", "quadrupole_coupling_size_MHz": 8.26, "highest_NQR_line_MHz": 2.46}}}, "ground_state": {"method": "r²SCAN+U", "program": "dft", "energy_above_hull_meV_per_atom": 0, "magnetic_order": "antiferromagnetic"}, "notes_on_the_results": {"notes": ["By Löwdin's projections, As's p orbital along the axis of Vzz holds 0.67 electrons, and the two across it 0.66 each on average. These counts move charge from anions to cations, so they compare only between sites with like neighbours, and to about 0.03 electron. In our tests an imbalance of under 0.2 electron followed the gradient poorly.", "The remaining notes are on the crystal's structure and ground state.", "The electrons with a U may settle in several states, and this is the lowest that a search found in this cell."]}, "run_times": {"this_property": ["r²SCAN+U single point with electric field gradients (32 atoms, 120 k-points, spin-polarised): 82 s on 16 vCPUs (AMD EPYC).", "r²SCAN+U single point (32 atoms, 120 k-points, spin-polarised): 96 s on 16 vCPUs (AMD EPYC).", "Together these used 47 vCPU-minutes."]}}